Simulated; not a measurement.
{"formula": "Bi2Te3", "space_group": "R-3m", "property": "the elastic constants, and the bulk, shear and Young's moduli", "method": {"name": "small strains, starting from the crystal as relaxed in vdW-DF3-opt2", "program": "VASP 6.6.1", "run_in": "vdW-DF3-opt2", "as_run": ["VASP strained the relaxed crystal, in vdW-DF3-opt2."], "by_quantity": ["bulk modulus: vdW-DF3-opt2, Hill's mean"], "in_general": "The cell is strained slightly along each independent direction, its atoms are relaxed, and the elastic constants are read from the stresses, in the ground state's own method and magnetic order. The moduli are Hill's means for a dense polycrystal at 0 K. They say how a perfect crystal gives at first, and nothing of when it yields or breaks. Our DFT code, VASP or ABINIT gives the forces and stresses, and our own scripts fit the constants to them. Outside our DFT code they also relax the atoms, and they correct VASP's stress for its cutoff."}, "notes": ["VASP strained the relaxed crystal, in vdW-DF3-opt2."], "caution": "Some of these results are doubtful; see the notes after them.", "values": {"bulk_modulus_in_GPa": 30, "shear_modulus_in_GPa": 19, "Young's_modulus_in_GPa": 47}, "structure": {"cell": {"a": 4.417, "c": 31.01}, "sites": [["Bi", "6c", 0, 0, 0.3992], ["Te", "3a", 0, 0, 0], ["Te", "6c", 0, 0, 0.2117]], "relaxed_in": "vdW-DF3-opt2", "starting_structure": "a measured one from the Crystallography Open Database"}, "notes_on_the_results": {"notes": ["Elastic constants in GPa (atoms relaxed under strains of about 1%, x along a and y in the plane of a and b): C₁₁ = 66.6, C₁₂ = 17.0, C₁₃ = 20.2, C₃₃ = 34.8, C₄₄ = 24.7, C₁₄ = −12.9.", "A polycrystal, by Hill's mean: bulk modulus 30.2 GPa, shear modulus 19.1 GPa, Young's modulus 47.3 GPa, Poisson's ratio 0.24. The crystal is so anisotropic that the mean is only a rough guide, since Reuss's and Voigt's bounds put the shear modulus between 16.0 and 22.2 GPa."]}, "run_times": {"this_calculation": ["The learned potential PET-OMat, finite-difference Hessian to precondition DFT's relaxation, 5 runs (5 atoms): 9 to 11 s each on 4 vCPUs (AMD EPYC), summing to 52 s.", "VASP, vdW-DF3-opt2 relaxation in a fixed cell for the elastic constants, 5 runs (5 atoms, 15×15×15 k-mesh): from 8.0 min to 48 min (both of those: 3 steps) on 16 vCPUs (AMD EPYC), summing to 2.5 h.", "VASP, vdW-DF3-opt2 single point for the elastic constants (5 atoms, 15×15×15 k-mesh): 2.2 min on 16 vCPUs (AMD EPYC).", "Together these used 40 vCPU-hours."]}}